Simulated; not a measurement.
{"formula": "SrGa2Se4", "space_group": "I422", "property": "band gap", "method": {"name": "HSE06, without phonons or spin–orbit coupling, but for the values that name the coupling", "program": "dft", "known_error": "In our tests on 150 semiconductors to which it gave 1 to 4 eV, HSE06 missed the measured gap by 0.3 eV on average, and was up to about 1 eV too narrow in ionic ones."}, "notes": ["HSE06's band edges were sought on its k-mesh, at points where the ground state's bands lie at or near their edges, and where its own levels pointed to a narrower gap. So a place that symmetry doesn't fix is usually taken from those bands, and is only rough.", "Coordinates of k are in the reciprocal axes of the conventional cell."], "caution": "The crystal's structure or ground state is in some doubt; see the notes after the results.", "values": {"band_gap_eV": 2.75, "gap_type": "indirect", "valence_top_at": "near k = (0.25, 0.25, 0)", "conduction_bottom_at": "zone-boundary point k = (1, 0, 0)", "least_direct_gap_eV": 2.98, "least_direct_gap_at": "zone-boundary point k = (1, 0, 0)", "band_gap_with_spin_orbit_eV": 2.7}, "structure": {"cell": {"a": 7.71, "c": 6.22}, "sites": [["Sr", "2a", 0, 0, 0], ["Ga", "4c", 0, 0.5, 0], ["Se", "8j", 0.1698, 0.6698, 0.25]], "relaxed_in": "r²SCAN+rVV10", "starting_structure": "a calculated one from the Alexandria database"}, "ground_state": {"method": "r²SCAN+rVV10", "program": "dft", "energy_above_hull_meV_per_atom": 20, "band_gap_eV": 2.17, "magnetic_order": "none"}, "notes_on_the_results": {"notes": ["The gap with spin–orbit coupling is HSE06's, less the 0.05 eV that the coupling takes from the gap in r²SCAN on this structure.", "The remaining notes are on the crystal's structure and ground state.", "The crystal lies 20 meV per atom above another structure of this formula, one from OQMD in space group Fddd.", "Another structure of this formula, one from the Materials Project in space group Cccm, lies 15 meV per atom below the crystal."]}, "run_times": {"this_property": ["HSE06 single point with band energies (7 atoms, 45 k-points, bands at 6 k-points): 19 s on 16 vCPUs (AMD EPYC).", "r²SCAN single point, 2 runs (7 atoms): 7 s (45 k-points) and 12 s (192 k-points) on 4 vCPUs (AMD EPYC).", "r²SCAN single point with band energies, 3 runs (7 atoms, 45 k-points): from 7 s (bands at 9 k-points) to 19 s (bands at 61 k-points) on 4 vCPUs (AMD EPYC), summing to 36 s.", "r²SCAN+SOC single point with band energies (7 atoms, 45 k-points, with a search for the band edges over many further k-points): 20 s on 16 vCPUs (AMD EPYC).", "Together these used 14 vCPU-minutes.", "Of these, the runs added for a study of the band edges with spin–orbit coupling (methods run: r²SCAN, r²SCAN+SOC) used 9.0 vCPU-minutes.", "A calculation may also rest on runs that weren't added for it."]}}